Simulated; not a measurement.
{"formula": "LaI2F", "space_group": "P6_3/mmc", "property": "band gap under pressure", "method": {"name": "r²SCAN+rVV10, from cells of slightly less and more volume with the shape and atoms relaxed, at 0 K", "program": "dft", "known_error": "In our tests of r²SCAN on nine mostly stiff crystals without moments, the gap's dE/d ln V was on average 1.0 eV from the measured one and its dE/dP 7 meV per GPa, though a soft crystal's error per GPa can be many times that."}, "notes": ["Its molecules, chains or layers are only weakly bound to one another, so the modulus, and any slope per GPa, is rough.", "The slopes leave out spin–orbit coupling, which can change them.", "The remaining notes are on the crystal's structure and ground state.", "The gap of a halide in r²SCAN+rVV10 is typically 25 to 35% too narrow, by our tests.", "With spin–orbit coupling a gap in r²SCAN+rVV10 is usually too narrow, so it needn't be nearer the real one than the gap without."], "caution": "Some of these results are doubtful; see the notes after them.", "values": {"gap_slope_with_pressure_meV_per_GPa": -19.9, "gap_slope_with_log_volume_eV": 0.44, "least_direct_gap_slope_with_log_volume_eV": 0.44, "hydrostatic_bulk_modulus_GPa": 22.1}, "structure": {"cell": {"a": 4.28, "c": 15.706}, "sites": [["La", "2b", 0, 0, 0.25], ["I", "4f", "1/3", "2/3", 0.6083], ["F", "2c", "1/3", "2/3", 0.25]], "relaxed_in": "r²SCAN+rVV10", "starting_structure": "a calculated one, made by putting other elements into a structure from the Materials Project or the Crystallography Open Database and relaxing it with the learned potential PET-OMat"}, "ground_state": {"method": "r²SCAN+rVV10", "program": "dft", "energy_above_hull_meV_per_atom": 0, "band_gap_eV": 2.99, "band_gap_with_spin_orbit_eV": 2.66, "magnetic_order": "none"}, "notes_on_the_results": {"notes": ["With 2% less and more volume (steps of 0.02 in ln V), and the shape and atoms relaxed, the pressure changes by +0.50 and −0.38 GPa, which is a bulk modulus of 22.1 GPa. Each 1% of volume changes a by 0.14% and c by 0.73%.", "The r²SCAN+rVV10 gap changes by −6 meV when squeezed and by +12 meV when stretched, so dE/d ln V is 0.44 eV and dE/dP is −19.9 meV per GPa. The two sides differ, so that slope is rough.", "The gap stays direct, so the least direct gap has nearly the same slope.", "A slope of under 1 eV in the volume is within the method's error, so even its sign is unsure."]}, "run_times": {"this_property": ["r²SCAN+rVV10 relaxation in a fixed cell, 5 runs (8 atoms, 243 k-points): from 7 s (3 steps) to 9 s (2 steps) on 16 vCPUs (Intel Xeon), summing to 40 s.", "r²SCAN+rVV10 single point with band energies, 3 runs (8 atoms, 54 k-points, bands at 26 k-points): 13 to 16 s each on 4 vCPUs (Intel Xeon), summing to 45 s.", "Together these used 14 vCPU-minutes."]}}